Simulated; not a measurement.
{"formula": "NiB", "space_group": "Cmcm", "property": "vacancy", "of": {"defect": "Ni vacancy", "charge": 0}, "method": {"name": "r²SCAN supercell, relaxed in a fixed cell", "program": "dft", "known_error": "In 25 pure metals the vacancy's energy was 0.3 eV from the measured one on average and up to 1.1 eV off; no alloy or metallic compound was checked, and of magnetic compounds only two oxides, whose O vacancies were 0.3 and 0.9 eV too high."}, "notes": ["It is in a supercell of 96 atoms that repeats every 9.4 Å.", "In the compound the chemical potential of Ni is at most its element's, and wherever it is lower, the vacancy costs less by as much."], "structure": {"cell": {"a": 2.917, "b": 7.308, "c": 2.964}, "sites": [["Ni", "4c", 0, 0.1467, 0.25], ["B", "4c", 0, 0.432, 0.25]], "relaxed_in": "r²SCAN", "starting_structure": "a measured one from the Crystallography Open Database"}, "values": {"formation_energy_with_its_atom_put_in_its_element_eV": 1.75, "the_same_with_no_atom_moved_eV": 1.94, "element_as": "ferromagnetic fcc Ni (space group Fm-3m)", "change_of_net_moment_muB": 0.0}, "ground_state": {"method": "r²SCAN", "program": "dft", "energy_above_hull_meV_per_atom": 2, "magnetic_order": "none"}, "notes_on_the_results": {"notes": ["Relaxing moves the nearest atoms: 7 B by between 0.06 Å inwards and 0.05 Å outwards.", "A learned potential (PET-OMat) gave DFT its first guess, and found no other low minimum by pushing the atoms around this vacancy."]}, "run_times": {"this_property": ["The learned potential PET-OMat, relaxations of a supercell with a vacancy (95 atoms, 1 defect position): 53 s on 16 vCPUs (AMD EPYC).", "r²SCAN relaxation in a fixed cell, 2 runs (3×3×3 k-mesh, 4 steps): 59 s (96 atoms) and 89 s (95 atoms) on 16 vCPUs (AMD EPYC).", "r²SCAN single point, 5 runs: from 18 s (4 atoms, 4,608 k-points) to 4.6 min (95 atoms, 192 k-points) on 16 vCPUs (AMD EPYC), summing to 9.7 min.", "r²SCAN single point (4 atoms, 648 k-points): 5 s on 4 vCPUs (AMD EPYC).", "Together these used 3.5 vCPU-hours.", "Its runs, timed or not, include those on the perfect crystal, but not any shared ones behind its element's energy."]}}